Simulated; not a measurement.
{"formula": "K2CaRhO4", "space_group": "P2/m", "property": "plasma frequency and Fermi velocity", "method": {"name": "r²SCAN", "program": "The DFT code and BoltzTraP2 26.3.1", "known_error": "In our tests on 28 metals, its plasma frequencies missed the measured ones by 13% in the median and were mostly too high, most of all in the magnets Fe and FeSn, at 1.7 and 2.6 times the measured."}, "notes": ["BoltzTraP2 interpolated the bands from 1335 irreducible k-points. The sums over the Fermi surface are at 300 K, without spin–orbit coupling. The plasma frequency is Drude's, unscreened. All electrons are taken to have one mean free path λ, which isn't calculated. Correlations that make electrons heavier are left out.", "These are the figures of the magnetic order that is given, and can change much with that order.", "The remaining notes are on the crystal's structure and ground state.", "Without a U, r²SCAN can turn an insulating oxide or halide with moments into a metal.", "r²SCAN can give a metal moments that are too large, or that the real one lacks, and can choose the wrong order."], "caution": "The crystal's structure or ground state is in some doubt; see the notes after the results.", "values": {"plasma_frequency_eV": 0.97, "rms_fermi_velocity_1e5_m_per_s": 1.26, "resistivity_times_mean_free_path_1e-16_ohm_m2": 68.4, "lowest_plasma_frequency_eV": 0.57, "highest_plasma_frequency_eV": 1.19, "resistivity_times_mean_free_path_along_best_axis_1e-16_ohm_m2": 45.7, "resistivity_times_mean_free_path_along_worst_axis_1e-16_ohm_m2": 175, "spin_polarisation_of_current_percent": -100}, "structure": {"cell": {"a": 5.661, "b": 3.277, "c": 6.299, "beta": 107.69}, "sites": [["K", "1a", 0, 0, 0], ["K", "1e", 0.5, 0.5, 0], ["Ca", "1f", 0, 0.5, 0.5], ["Rh", "1g", 0.5, 0, 0.5], ["O", "2m", 0.2643, 0, 0.6873], ["O", "2n", 0.3069, 0.5, 0.3246]], "relaxed_in": "r²SCAN", "starting_structure": "a calculated one from the Alexandria database"}, "ground_state": {"method": "r²SCAN", "program": "dft", "energy_above_hull_meV_per_atom": 31, "magnetic_order": "ferromagnetic", "kind_of_order_is_decided_in_this_method": false}, "notes_on_the_results": {"notes": ["The plasma frequency is 1.19 eV at 6° from a, 1.05 along b and 0.57 at 6° from the normal to the ab plane, with a root mean square of 0.97.", "The resistivity times λ is 45.7 × 10⁻¹⁶ Ω m² at 5° from a, 61.6 along b and 175 at 5° from the normal to the ab plane, with a harmonic mean of 68.4.", "The mean plasma frequency is 0.00 eV for the majority spin and 0.97 eV for the minority spin, which add in squares. In these sums the two spins have 0.00 and 0.32 states per eV and atom. With one relaxation time, the current's spin polarisation is 100%, in favour of the minority spin.", "The remaining notes are on the crystal's structure and ground state.", "The magnetic order is undecided, since the lowest states are too close to rank with confidence.", "The ground state leaves out spin–orbit coupling, which is strong on Rh, and can change or remove the moments, and with them the order and any gap."]}, "run_times": {"this_property": ["r²SCAN single point with band energies, 6 runs (8 atoms, 800 k-points, spin-polarised): from 10 s (bands at 320 k-points) to 43 s (bands at 501 k-points) on 16 vCPUs, summing to 2.8 min.", "BoltzTraP2, band interpolation and Boltzmann transport, 3 runs (8 atoms, 3 bands): from 4 s (189 irreducible k-points) to 9 s (1,335 irreducible k-points) on 4 vCPUs (Intel Xeon), summing to 18 s.", "Together these used 46 vCPU-minutes."]}}